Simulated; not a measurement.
{"material": "amorphous Al₅₅Hf₁₈La₁₆Ti₁₁ oxide", "nominal_atomic_percent": {"Al": 20.79, "Hf": 6.81, "La": 6.05, "O": 62.19, "Ti": 4.16}, "how_its_cells_were_made": "The learned potential PET-MAD-S 1.6 cooled 6 melts of about 100 atoms (starting temperature 3100 to 3400 K) at 67 to 75 K/ps, with its pressure corrected to DFT's, to 45% of their starting temperature, and then to 300 K in a few ps. VASP, in r²SCAN+rVV10 without spin, then relaxed each glass's atoms and volume at 0 K. Springs kept the hot anions from pairing. So fast a quench leaves more disorder than a real glass has, and the composition may really crystallise or unmix.", "cells": 6, "density": {"method": "The volume that VASP's r²SCAN+rVV10 gave after the learned potential's quench.", "known_error": "It was 4% from the measured density (root mean square) in 45 oxide glasses and dense films.", "g_per_cm3": 5.23}, "thermal_conductivity": {"method": "Calculated by the harmonic theory of Allen and Feldman, in r²SCAN+rVV10 without spin, by our plane-wave PAW DFT code. That relaxed each cell's atoms again at its volume, to 0.003 eV/Å, and found its force constants by perturbation theory, at 500 eV and Γ. They were interpolated to 4×4×4 wavevectors, with the long-ranged forces of the Born charges. A mode's diffusivity sums its couplings to the others by the heat flux, and we gave that sum's delta function a Gaussian's standard deviation of 1.3 meV, which is four spacings of the lower half of the modes. The modes have Bose–Einstein statistics, and the structure is frozen at every temperature. Anharmonicity, the long free paths of sound waves, any electrons' heat and a film's interfaces are left out.", "known_error": "It usually reads low, and it failed its check on films. For about 55 bulk oxide glasses at room temperature, it gave a median 0.8 of the measured value, and 0.65 to 1.1 for eight in ten. About a quarter of those were measured as diffusivities, which we multiplied by our own heat capacities. For 19 oxide and nitride films the median was 0.8 too, but that range was 0.5 to 1.6, and it predicted the changes between one laboratory's films no better than assuming none. In–Zn and In–Ga–Zn oxides read 0.45 to 0.75, and no oxide of Hf or Zr could be checked. Other temperatures are nearly unchecked, and the cold values can be much lower still, as Si₃N₄'s was at 100 K.", "numerical_tests": "In tests on three to fourteen oxide cells each, other k-points, a higher cutoff or HSE06 moved the value at 300 K by under 2%. Twice the atoms moved Al₂O₃'s by 2%, and SiO₂'s by −1 ± 8%. VASP's force constants, with our own sum, agreed within 3% in two cells.", "cautions": ["Some of these results are doubtful; see the notes after them."], "at_300_k_w_per_m_k": 0.939, "its_standard_error_over_the_cells": 0.02, "by_cell_at_300_k_w_per_m_k": {"1": 0.899, "2": 0.985, "3": 0.962, "4": 0.953, "5": 0.966, "6": 0.872}, "thermal_diffusivity_at_300_k_mm2_per_s": 0.389, "by_temperature_w_per_m_k": {"100 K": 0.396, "150 K": 0.592, "200 K": 0.744, "250 K": 0.857, "300 K": 0.939, "400 K": 1.04, "500 K": 1.11, "600 K": 1.14}, "notes_on_the_results": {"cautions": ["In cell 4, some interpolated modes away from Γ are imaginary, and are left out."]}}, "minimum_thermal_conductivity": {"method": "Cahill and Pohl's formula, for comparison, with the speeds of sound from Voigt's averages of VASP's r²SCAN+rVV10 elastic constants. For those a learned potential proposed how the ions follow a strain.", "known_error": "For about 75 oxides and nitrides, the value at 300 K was a median 1.0 times the measured one, and 0.7 to 1.6 for eight in ten. Such cells' Young's moduli average about a fifth under the measured ones, so the speeds are probably a tenth low.", "longitudinal_and_transverse_speeds_km_per_s": [5.88, 3.14], "at_300_k_w_per_m_k": 1.1, "at_high_temperature_w_per_m_k": 1.3}, "thermodynamics": {"method": "Our harmonic sums over the same r²SCAN+rVV10 modes of our DFT code, at constant volume.", "known_error": "They weren't checked against measurements. They leave out anharmonicity, expansion, the glass transition and the configurational entropy.", "heat_capacity_j_per_g_k": {"100 K": 0.168, "150 K": 0.266, "200 K": 0.348, "250 K": 0.412, "300 K": 0.461, "400 K": 0.527, "500 K": 0.565, "600 K": 0.589}, "vibrational_entropy_at_300_k_j_per_k_and_mole_of_atoms": 17.0, "zero_point_energy_mev_per_atom": 78.2}, "vibrations": {"method": "Our sums over the same harmonic r²SCAN+rVV10 modes and Allen–Feldman diffusivities of our DFT code, with the cells pooled. A participation ratio is 1 where all atoms share a mode's energy equally.", "known_error": "They weren't checked against measurements. In four cells of various glasses, VASP's wavenumbers agreed within about 5 cm⁻¹ (root mean square). So small a cell describes the lowest band poorly, and overstates a localised mode's participation ratio.", "columns": ["per cent of the modes", "their mean diffusivity in mm²/s", "per cent of the conductivity at 300 K", "their mean participation ratio at Γ", "per cent of the infrared intensity at Γ, by the Born charges of every cell"], "by_wavenumber_per_cm": {"0 to 100": [6.8, 0.593, 14.6, 0.14, 1.1], "100 to 200": [14.4, 0.407, 20.4, 0.31, 4.7], "200 to 300": [15.1, 0.411, 20.0, 0.44, 10.4], "300 to 400": [14.8, 0.392, 16.8, 0.44, 15.1], "400 to 500": [12.8, 0.367, 11.8, 0.39, 16.6], "500 to 600": [11.4, 0.326, 7.9, 0.35, 17.3], "600 to 700": [8.9, 0.273, 4.2, 0.29, 14.1], "700 to 800": [7.7, 0.249, 2.6, 0.23, 11.4], "800 to 900": [6.0, 0.218, 1.4, 0.16, 6.9], "900 to 1000": [1.8, 0.119, 0.2, 0.06, 2.2], "1000 to 1100": [0.2, 0.025, 0.0, 0.02, 0.3]}}, "dielectric_response": {"method": "Perturbation theory in r²SCAN+rVV10 by our DFT code, on a shifted 2×2×2 mesh, with the ions' part from the harmonic modes at Γ. One soft mode can dominate that part in a cell, so these are medians over every cell.", "known_error": "These weren't themselves checked against measurements. In 356 oxide cells both constants were a median 2% above those of a method in VASP, whose static constant erred by about 25% against measured oxides. That one was 1.6 to 1.8 times too high for five of nine films with much La or Zr, and only 0.4 to 0.6 of the four highest measured constants, those of Nb₂O₅, SrTa₂O₆, LaLuO₃ and a bismuth borate.", "electronic_dielectric_constant": 3.63, "static_dielectric_constant": 15.1, "mean_born_charges_e": {"Al": 2.86, "Hf": 4.68, "La": 4.15, "O": -2.17, "Ti": 4.41}}, "run_times": ["r²SCAN+rVV10 relaxation, perturbation theory with a field and Allen–Feldman sums in our DFT code, 6 runs (98 to 103 atoms): 467 to 576 s each on 16 vCPUs (AMD EPYC)."]}